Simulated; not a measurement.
{"formula": "RbTcO3", "space_group": "P-1", "property": "relaxed structure and formation energy", "method": {"name": "r²SCAN", "program": "dft", "known_error": "On oxides and halides in our tests, it missed measured formation enthalpies by 0.07 eV per atom and volumes by 1% on average. Its competing phases and elements may have used any of our builds. Put on one zero, their energies agreed within 0.13 meV per atom in nine of ten, but about one magnetic run in fifty ended in another state."}, "notes": ["A learned potential took the relaxation's first steps, and DFT finished it. No distortion of lower symmetry was looked for, except any that an order of spins or orbitals brings, so the crystal may be unstable against one.", "The hull is built from a list of measured and predicted phases of these elements, in the same method. Most of those were relaxed by a learned potential and then loosely by DFT, which in a few left the potential's cell as it was.", "In our tests the cohesive energies of 22 transition metals missed by 0.4 eV per atom on average, and a compound carries its elements' errors in proportion.", "The density takes Tc's mass number as 98.", "A label such as O1 counts that element's sites, in the structure's order.", "The formation energy is relative to bcc Rb, hcp Tc and O₂ molecules.", "Technetium has no stable isotope, so this crystal is radioactive.", "r²SCAN can choose the wrong magnetic order, or give one to a crystal that really has none."], "caution": "Some of these results are doubtful; see the notes after them.", "structure": {"cell": {"a": 5.121, "b": 6.24, "c": 6.718, "alpha": 114.88, "beta": 98.5, "gamma": 91.96}, "sites": [["Rb", "2i", 0.2455, 0.321, 0.1751], ["Tc", "2i", 0.2284, 0.9717, 0.5547], ["O", "2i", 0.01, 0.778, 0.2889], ["O", "2i", 0.2555, 0.8816, 0.7706], ["O", "2i", 0.4636, 0.2142, 0.5689]], "relaxed_in": "r²SCAN", "before_relaxation": {"source": "a calculated one from the Alexandria database", "space_group": "P-1", "cell": {"a": 5.16, "b": 6.337, "c": 6.905, "alpha": 115.04, "beta": 98.34, "gamma": 92.42}, "sites": [["Rb", "2i", 0.2479, 0.319, 0.1751], ["Tc", "2i", 0.227, 0.9735, 0.5544], ["O", "2i", 0.0109, 0.7758, 0.2917], ["O", "2i", 0.256, 0.8888, 0.7711], ["O", "2i", 0.4635, 0.2147, 0.5643]]}}, "values": {"formation_energy_eV_per_atom": -1.785, "energy_above_hull_meV_per_atom": 8, "cohesive_energy_eV_per_atom": 4.89, "band_gap_eV": 1.21, "gap_is_direct": false, "least_direct_gap_eV": 1.38, "density_g_per_cm3": 4.01, "volume_Å3_per_atom": 19.15, "magnetic_order": "antiferromagnetic", "kind_of_order_is_decided_in_this_method": true, "net_moment_μB_per_formula_unit": 0.0, "dimensions_of_bonding": 3, "is_polar": false, "nearest_neighbours_Å": {"Tc–O": 1.75, "Rb–O": 2.89}, "neighbours": {"Rb": "7 O at 2.89 to 3.06 Å", "Tc": "5 O at 1.75 to 2.06 Å and 1 Tc at 2.43 Å [distorted TcO₅ trigonal bipyramid]", "O1": "2 Tc at 1.84 and 2.04 Å (77° apart) and 2 Rb at 2.97 and 2.99 Å", "O2": "1 Tc at 1.75 Å and 3 Rb (1 at 2.93, 1 at 2.95 and 1 at 2.96 Å)", "O3": "2 Tc at 1.86 and 2.06 Å (101° apart) and 2 Rb at 2.89 and 3.06 Å"}, "shortest_distances_of_other_pairs_Å": {"Rb–Tc": 3.79}, "lowest_mixture_of_other_formulas": [{"formula": "Rb3Tc2O8", "space_group": "R-3m", "share_of_atoms": 0.65, "formation_energy_eV_per_atom": -1.867, "structure_is_from": "Alexandria"}, {"formula": "RbTc2O4", "space_group": "P1", "share_of_atoms": 0.35, "formation_energy_eV_per_atom": -1.657, "structure_is_by_analogy": true}], "energy_above_that_mixture_meV_per_atom": 8}, "notes_on_the_results": {"notes": ["Through its 5 O, Tc shares edges with 2 Tc. That count leaves out Rb.", "Learned potentials relaxed some other structures of this formula and put them higher, and DFT didn't calculate them, so one may still be lower.", "The band gap is indirect, from the zone-boundary point k = (0.5, −0.5, 0) to the zone-boundary point k = (0, 0, 0.5). The least direct gap lies at the zone-boundary point k = (0.5, −0.5, 0). Here k is in the reciprocal axes of the conventional cell.", "Without a U, the gap in r²SCAN of a compound with moments on an open d shell can be several times too narrow."]}, "run_times": {"relaxation_and_ground_state": ["The learned potential PET-MAD, first guess at the structure, which DFT may not use (10 atoms): 25 s on 4 vCPUs (AMD EPYC).", "r²SCAN single point, 7 runs (10 atoms): from 15 s (120 k-points, light settings) to 20 s (60 k-points, spin-polarised) on 4 vCPUs (Intel Xeon), summing to 1.9 min.", "r²SCAN single point, 19 runs: from 8 s to 44 s (both of those: 20 atoms, 60 k-points, spin-polarised, light settings) on 16 vCPUs, summing to 5.9 min.", "r²SCAN relaxation, 4 runs (spin-polarised): from 31 s to 70 s (both of those: 10 atoms, 96 k-points, 10 steps) on 16 vCPUs (Intel Xeon), summing to 2.8 min.", "r²SCAN single point with band energies, 2 runs (10 atoms, 210 k-points, spin-polarised): 38 s (bands at 14 k-points) and 54 s (bands at 149 k-points) on 16 vCPUs (Intel Xeon).", "Together these used 2.9 vCPU-hours."]}}